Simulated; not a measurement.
{"material": "amorphous Dy₀.₇La₀.₃O₁.₅ on 4H-SiC", "family": "amorphous insulators on GaN and silicon carbide", "design": {"channel": "4H-SiC", "host": "Dy", "guest": "La", "share": 0.3, "nitrogen": 0}, "what": "band alignment of amorphous Dy₀.₇La₀.₃O₁.₅ on 4H-SiC(0001)", "method": "The line-up is the mean of 3 stacks in r²SCAN, and the insulator's edges are the median of 4 vibrating cells in dielectric-dependent PBE0. All were quenched with the learned potential PET-MAD. The channel's edges are HSE06's, with spin–orbit coupling. The code is our DFT code, but for the channel's lattice and spin–orbit shift and the permittivity, which are VASP's. The interfaces are abrupt, with no interlayer. A stack has a gap if r²SCAN gives it over 0.3 eV at its one k-point. The others are averaged in, and the barriers are unsound if they are the majority. VASP is version 6.6.1, in our patched build r9 for the channel, and its unpatched build for the permittivity. Stacks and cells of the glass are tested by their structures, with limits of our own, and those that fail are left out of the means. A stack fails if no chain of bonds leads through its insulator, if it holds a molecule of N₂, or if it partly crystallised. A cell of the glass fails for either of the last two reasons, and also counts as partly crystallised if neighbouring cations' bond-order vectors q₆ overlap by over 0.5 on average. One with a bond between two anions is also run in r²SCAN on 2×2×2 k-points, and fails unless it has a gap of at least 0.5 eV there. Any that fail several tests are counted under only one. The method's own check against measurements was made without these tests. In 1 of the 4 cells of the glass that count, the relaxation stopped with a force of over 0.1 eV/Å left. The largest is 0.17 eV/Å. The optical permittivity is from r²SCAN in VASP.", "check_against_measurements": {"summary": "Barriers for holes were compared with 18 photoemission values from three groups, mostly of simple oxides on GaN. A change of insulator within one group's values was 0.63 eV off, against 1.03 eV for predicting no change, but among the metal oxides alone it was hardly better than predicting no change. Barriers for electrons failed the same check (1.6 eV off, no better than no change), and oxynitrides, the interface's own dipole and the other properties are unchecked.", "properties": {"barrier for holes": {"bar": "missed, with an error in a change of 0.63 eV, where 0.5 was allowed and predicting no change gives 1.03", "least_change_taken_as_resolved": "0.65 eV"}}, "failed": {"barrier for electrons": "an error in a change of 1.63 eV, against a bar of 0.50 and 1.60 for predicting no change"}}, "known_limit": "Against 12 measured cases on GaN and SiC, ten of this method's conduction edges were within about 0.8 eV, as often high as low. MgO's was about 3 eV too low, and that of an oxide of Al and Ti 1.5 eV too high. So a change in the barrier for electrons between insulators was no better than predicting none. Where our DFT code holds a lanthanide's 4f shell in the core, it uses pslibrary's PAW files with an added f projector. That projector was set by agreement with VASP, so a repeat in VASP isn't wholly independent.", "caveats": ["The learned potential treated Dy as Y. DFT has Dy with its 4f shell in the core, so the edges leave out any 4f levels.", "By our own rule, a cell is partly crystallised if its cations' strongest Bragg peak is over half a perfect crystal's. Glassy ones have 0.15 to 0.4 of it, and some lie between.", "The hybrid's gaps of these glasses can miss those of real films by about 2 eV either way. Silica's is 9.9 eV against a measured 8.9 (Afanas'ev and Stesmans, 2000), and MgO's barriers on GaN are 2.3 eV for holes and 0.1 for electrons, against a measured 1.2 and 2.8 (Supardan and colleagues, 2019)."], "percent_of_stacks_with_a_gap": null, "channel_gap_ev": 3.137, "values": {"electron_barrier_ev": null, "hole_barrier_ev": null, "insulator_gap_ev": 5.514, "density_g_cm3": 7.489, "optical_permittivity": 3.956}, "standard_errors_of_sampling": {"electron_barrier_ev": null, "hole_barrier_ev": null, "insulator_gap_ev": 0.12, "density_g_cm3": 0.054, "optical_permittivity": 0.019}, "tests_of_the_structures": {"stacks": {"calculated": 10, "passed": 3, "partly_crystallised": 7}, "cells_of_the_glass": {"calculated": 6, "passed": 4, "partly_crystallised": 2}}, "definitions": "The barrier for holes is the channel's valence edge less the insulator's, and that for electrons is the insulator's conduction edge less the channel's. By our own rule, the glass's valence edge passes over one filled level for every 20 anions, which in oxides usually puts it 0.2 to 0.7 eV under the highest, and with nitrogen can put it further. Its conduction edge passes over up to as many empty levels that are spread over fewer than ten atoms.", "notes_on_the_results": {"why_null": "Values of percent_of_stacks_with_a_gap, electron_barrier_ev and hole_barrier_ev that aren't known to be sound are left out."}, "run_times": ["r²SCAN and HSE06 on the channel's crystal in our DFT code (8 atoms): 8 s on 16 vCPUs (Intel Xeon).", "melt, quench and vibrations of the glass with PET-MAD, 6 runs (100 atoms): 828 to 2,396 s each on 4 vCPUs (AMD EPYC, Intel Xeon).", "r²SCAN relaxation of the glass in our DFT code, 6 runs (100 atoms): 415 to 586 s each on 16 vCPUs (AMD EPYC, Intel Xeon).", "levels of the glass in our DFT code, once with HSE06 and twice with dielectric-dependent PBE0, 6 runs (100 atoms): 268 to 704 s each on 16 vCPUs (AMD EPYC, Intel Xeon).", "melt and quench of the insulator on the channel with PET-MAD, 10 runs (270 atoms): 791 to 1,910 s each on 16 vCPUs (AMD EPYC, Intel Xeon).", "r²SCAN relaxation of the stack in our DFT code, 10 runs (366 atoms): 298 to 486 s each on 16 vCPUs (AMD EPYC, Intel Xeon)."]}